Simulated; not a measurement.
{"reaction": "[Fe(C₂H₆O₇P₂)(H₂O)₅]⁺ + e⁻ ⇌ [Fe(C₂H₆O₇P₂)(H₂O)₄] + H₂O", "what": "Reduction of Fe(III) with 1 × 1-hydroxyethane-1,1-diphosphonate, at a net charge of +1, to Fe(II), with no proton", "ligand": {"name": "1-hydroxyethane-1,1-diphosphonate", "as_a_neutral_molecule": "C₂H₈O₇P₂", "SMILES_without_its_movable_protons,_and_with_its_donors_numbered": "[O-:1]P([O-:2])(=[O:3])C(C)([O-:7])P([O-:4])([O-:5])=[O:6]"}, "about": "An equilibrium in water at 25 °C and infinite dilution, of the sort that decides what wet etches, cleans and polishes dissolve and keep in solution. A complex here has one central atom, and is given in its lowest form found, with whatever number of bound waters that has. Ions and ligands are crossed to fill series, so many of these species would really precipitate, polymerise or react further, or form too slowly to be seen, and none of that is considered.", "series": ["Reduction of M(III) with 1 × 1-hydroxyethane-1,1-diphosphonate, at a net charge of +1, to M(II), with no proton", "Reduction of Fe(III) with 1 × L, at a net charge of +1, to Fe(II), with no proton", "Reduction of Fe(III) with n × 1-hydroxyethane-1,1-diphosphonate, at a net charge of +3 − 2n, to Fe(II), with no proton", "Reduction of Fe(III) with 1 × 1-hydroxyethane-1,1-diphosphonate, at a net charge of q, to Fe(II), with no proton"], "method": {"solvent": "There are two models of the water, both inside a continuum. The fuller one gives each solute 12 explicit outer waters, beyond any that are bound to its centre. The other has no outer waters. The continuum has no hydrogen bonds, and hydrates small or highly charged ions too weakly, so without outer waters a reaction that neutralises charge is often too favourable by many powers of ten.", "structures": "The learned potential OrbMol-v2, with a cheap continuum and corrections from DFT, searched the number of bound waters, the donors, the protons' places, the shape and the conformation. The lowest forms were then relaxed in B3LYP-D4 by PySCF, in C-PCM water with SMD's radii, with def2-SVP on H to F, def2-TZVP on heavier atoms (less the main groups' f functions), and diffuse functions on N, chalcogens and halogens. They were ranked by their free energy in ωB97M-V, the main method, less 8 kJ/mol for each bound water, which is our estimate of its gain from outer waters. The lowest was given outer waters, as were any close second and any likely form with one or two more bound waters, which may last only among outer ones. The lowest of those was then taken, by that method and the potential's vibrations, or by DFT's own where those were in doubt. It's used in every method. The model with no outer waters uses the form from which that cluster was begun, which needn't be its own lowest. Except under its clusters, a species is described below as it is with no outer waters.", "outer_waters": "The learned potential searched about 250 arrangements of the outer waters on that form, and B3LYP-D4 relaxed the whole of the likeliest cluster in which the solute keeps its protons and ligands. Its vibrations are from one-sided differences of DFT's forces, less the potential's estimate of their anharmonic error. A solute X has the chemical potential of X(H₂O)₁₂, less that of (H₂O)₁₂ at a twelfth of the liquid's concentration. One minimum so stands for the liquid's many arrangements. Bound waters may come off as it relaxes, which leaves more than 12 outer ones, and those further ones are subtracted at water's own chemical potential. The solute's conformation isn't searched again among the waters, so it may keep an inner hydrogen bond that they would really open. A free ligand, or an ion with only water's ligands, usually has the mean of two or three independent searches. Any CCSD(T) value with outer waters is ωB97M-V's, plus what CCSD(T) changes in the reaction without them, in which each proton is for this counted as H₃O⁺ less H₂O. There is none if a species has another form among the waters.", "free_energies": "All methods share the terms for nuclear motion: a rigid rotor with B3LYP-D4's unscaled harmonic vibrations, from differences of its forces, with Grimme's free-rotor entropy for modes under about 100 cm⁻¹. Small imaginary wavenumbers, which waters' nearly free turns often give, count as real. The terms include the spin's multiplicity and the symmetry number, which for a complex and its clusters is that of its donors on the nearest ideal polyhedron, halved if it's chiral and its ligand isn't. A linear complex has the whole molecule's, if that is larger. Other forms, conformers and orbital degeneracy aren't counted. Solutes are at 1 mol/L, and water is the pure liquid.", "stand_ins": "So it searched again, with a closed-shell element standing in for the centre, for the forms of [Fe(C₂H₇O₇P₂)(OH)(H₂O)₄]⁺. DFT relaxed both results with the real element, and the second was taken if it was clearly lower or a new form.", "energies": "Final energies are single points by PySCF, in the def2-TZVPD basis with density fitting, in SMD's continuum of water at 25 °C, with SMD18's radii for Br and I and at least 2 Å for each metal. Elements past Kr have def2's scalar-relativistic core potentials, and there is no other relativity, no spin–orbit coupling and no counterpoise correction. The second continuum is C-PCM, with 1.2 times the van der Waals radii (1.32 Å for H, and at least 2.4 Å for metals) and no surface tensions. The values in a vacuum are on the same structures. There most ions with two or more negative charges don't bind their last electrons, which only the basis holds in. Open shells are unrestricted. Several fillings of the centre's open shell were tried where its levels lie close.", "water": "With outer waters, a water molecule's chemical potential is the step from (H₂O)₁₂ to (H₂O)₁₃, by the means of about 16 searches of each. Without them, it's that of one molecule in the continuum, at 55.34 mol/L.", "protons": "With outer waters, the proton's chemical potential is calculated, as the step from (H₂O)₁₂ to H⁺(H₂O)₁₂. Without them it isn't calculated: its hydration free energy is −1112.5 kJ/mol, which Tissandier and colleagues derived from measurements (as given by Kelly, Cramer and Truhlar, J. Phys. Chem. B 111, 408).", "electrons": "The electron is at the standard hydrogen electrode, with H₂ gas at 1 bar calculated in the same method.", "properties": "Charges, spins and Wiberg's bond orders are of ωB97M-V's orbitals in SMD, in intrinsic atomic orbitals that are built on the free atoms' Hartree–Fock orbitals. The frontier levels are that calculation's too, where the lowest empty one is often a diffuse state, and the dipole is about the centre of mass.", "tests": "Of 464 species that were searched again with twice the starts, 13 came out over 14 kJ/mol lower with outer waters, which is 2.5 powers of ten in a constant, and 13 as much higher. The largest fall was 25 kJ/mol. Of 925 searches of outer waters on ions that had several, 1 ended over 25 kJ/mol above their middle one, or the lower of two. Such a stray is left out, but wouldn't be noticed in a complex with a ligand, which nearly always has only one. In 189 reactions with no outer waters, ωB97M-V/def2-QZVPPD was 2.9 kJ/mol from the main method on average (4.2% of their free energies' mean size). In 189 reactions with no outer waters, ωB97M-V by Psi4 was 0.9 kJ/mol from the main method on average (1.3% of their free energies' mean size).", "runs": "The runs below include those on rival forms, whose warnings needn't apply to the forms that are used."}, "results": [{"model": "with 12 outer waters", "equation": "[Fe(C₂H₆O₇P₂)(H₂O)₅]⁺ + e⁻ ⇌ [Fe(C₂H₆O₇P₂)(H₂O)₄] + H₂O", "known_error": "Against 76 potentials that were measured, or follow from measured constants, ωB97M-V's values with 12 outer waters were 0.20 V off on average (34% of their mean size), with a mean error of +0.12. The other methods' average misses were: PBE0-D3(BJ) 0.19, r²SCAN-D4 0.31, CCSD(T) 0.08 (on 12). Between like-charged cases that differ only in the ion or the ligand, the 104 changes were off by 35% of their measured mean size, and 96% of the 83 of 0.2 V or more had the right sign. Within one oxidation state, the 46 changes were off by 14% of their measured mean size, and 100% of the 35 of 0.2 V or more had the right sign. The check of ωB97M-V, whose marks were 0.3 V, 50% and 85%, was passed. For the 4 with this case's charges, the mean error was +0.19. For the 5 with this ion, the mean error was +0.23, with a standard deviation of 0.18. Too few have this ligand to give an error for those.", "scatter": "Independent searches of one solute's outer waters scatter by about 6 kJ/mol, which here is a standard deviation of about 0.08 in the value.", "standard potential against the hydrogen electrode, in V": {"ωB97M-V": 0.96, "PBE0-D3(BJ)": 0.83, "r²SCAN-D4": 0.32}, "agreement": "The 3 methods agree in sign, and span 0.64, or 67% of ωB97M-V's value. They share the structures and the model of the water, whose errors aren't in that spread."}, {"model": "with no outer waters", "equation": "[Fe(C₂H₇O₇P₂)(OH)(H₂O)₄]⁺ + e⁻ ⇌ [Fe(C₂H₆O₇P₂)(H₂O)₄] + H₂O", "known_error": "Against 76 potentials that were measured, or follow from measured constants, ωB97M-V's values with no outer waters were 0.47 V off on average (83% of their mean size), with a mean error of +0.43. The other methods' average misses were: PBE0-D3(BJ) 0.36, r²SCAN-D4 0.27, LC-ωPBE-D3(BJ) 0.44, CCSD(T) 0.29 (on 12). Between like-charged cases that differ only in the ion or the ligand, the 104 changes were off by 29% of their measured mean size, and 99% of the 83 of 0.2 V or more had the right sign. Within one oxidation state, the 46 changes were off by 18% of their measured mean size, and 100% of the 35 of 0.2 V or more had the right sign. The check of ωB97M-V, whose marks were 0.3 V, 50% and 85%, was missed. For the 4 with this case's charges, the mean error was +0.48. For the 5 with this ion, the mean error was +0.36, with a standard deviation of 0.45. Too few have this ligand to give an error for those.", "standard potential against the hydrogen electrode, in V": {"ωB97M-V": 1.43, "PBE0-D3(BJ)": 1.04, "r²SCAN-D4": 0.52, "LC-ωPBE-D3(BJ)": 1.38}, "agreement": "The 4 methods agree in sign, and span 0.91, or 64% of ωB97M-V's value. They share the structures and the model of the water, whose errors aren't in that spread.", "in_another_continuum": {"ωB97M-V in C-PCM": 1.67}}], "free_energy's_parts_kJ_per_mol, with H₂ as the reductant": {"ωB97M-V energy in a vacuum": 788.8, "ωB97M-V SMD solvation": 237.2, "the protons' cited hydration": -1112.5, "B3LYP-D4 nuclear motion, with spin and symmetry": -51.0, "total with no outer waters": -137.6, "ωB97M-V change to the model with outer waters": 44.7, "total with 12 outer waters": -92.9}, "species": [{"species": "[Fe(C₂H₇O₇P₂)(OH)(H₂O)₄]⁺", "spin": "sextet", "spins_tried": ["sextet"], "ωB97M-V_⟨S²⟩": 8.756, "coordination_number": 6, "shape": "octahedral", "opposite_each_other": ["H₂O and H₂O", "H₂O and OH", "H₂O and phosphoryl O of C₂H₇O₇P₂"], "bonds_to_the_centre": [{"donor": "phosphoryl O of C₂H₇O₇P₂", "B3LYP-D4_lengths_Å": [1.91], "ωB97M-V_bond_orders": [0.4]}, {"donor": "OH", "B3LYP-D4_lengths_Å": [1.899], "ωB97M-V_bond_orders": [0.5]}, {"donor": "H₂O", "B3LYP-D4_lengths_Å": [2.086, 2.106, 2.137, 2.139], "ωB97M-V_bond_orders": [0.24, 0.21, 0.19, 0.18]}], "ωB97M-V_charges_e": {"Fe": 1.94, "C₂H₇O₇P₂": -0.84, "H₂O, on average": 0.1, "OH": -0.5}, "ωB97M-V_spin_on_the_centre": 4.34, "the_ligands'_movable_protons_are_on": {"phosphoryl O": 3, "alcohol O": 1}, "most_positive_proton": {"on": "O", "ωB97M-V_charge_e": 0.446, "B3LYP-D4_bond_length_Å": 0.972}, "ωB97M-V_levels_eV": {"highest filled": -10.079, "lowest empty": -1.464}, "ωB97M-V_dipole_D": 27.21, "ωB97M-V_SMD_solvation_energy_kJ_per_mol": -488.2, "B3LYP-D4_zero_point_energy_kJ_per_mol": 604.5, "symmetry_number": 1, "searched": {"relaxations by the learned potential": 1232, "constitutions ranked by DFT": 118, "forms that DFT began to relax": 18}, "other_forms": [{"form": "[Fe(C₂H₆O₇P₂)(H₂O)₄]⁺", "spin": "sextet", "shape": "octahedral", "donors": {"phosphoryl O of C₂H₆O₇P₂": 2, "H₂O": 4}, "the_ligands'_movable_protons_are_on": {"phosphoryl O": 2, "alcohol O": 1}, "free_energy_above_it_with_no_outer_waters_kJ_per_mol": {"ωB97M-V": -19.5, "PBE0-D3(BJ)": -15.0, "r²SCAN-D4": -12.0, "LC-ωPBE-D3(BJ)": -18.3}}], "B3LYP-D4_harmonic_wavenumbers_cm⁻¹": "50 54 77 88 111 118 124 126 136 146 148 157 168 168 176 177 185 199 204 216 223 244 249 266 272 286 291 297 305 334 341 345 357 371 381 402 408 413 430 434 436 464 490 510 518 531 566 618 620 630 633 699 727 798 857 864 932 939 990 996 1015 1049 1067 1093 1119 1145 1158 1220 1327 1347 1386 1433 1448 1570 1571 1577 1616 1876 3053 3143 3157 3162 3565 3721 3731 3734 3736 3753 3778 3785 3810 3812 3815", "B3LYP-D4_atoms_Å": "Fe 0.000 0.000 0.000; O -1.347 1.066 0.835; P -2.535 1.173 1.809; O -3.733 1.861 1.271; O -2.939 -0.293 2.299; C -1.855 2.030 3.315; C -2.917 2.050 4.417; O -1.556 3.383 2.982; P -0.326 1.154 3.869; O -0.498 -0.329 3.728; O -0.152 1.643 5.365; O 0.888 1.750 3.107; H -2.561 2.656 5.260; H -3.137 1.036 4.776; H -3.843 2.495 4.027; O 0.037 -1.525 1.422; O 0.059 1.186 -1.739; O 1.272 -1.329 -1.088; O -1.546 -1.077 -1.013; O 1.434 0.915 0.844; H -2.377 -1.163 -0.516; H 2.323 0.531 0.771; H 1.843 -1.896 -0.542; H -0.102 -1.147 2.337; H -1.328 -1.967 -1.337; H 0.927 1.548 -1.984; H 0.718 1.472 5.769; H -0.645 -2.207 1.299; H -2.230 -0.710 2.835; H -0.826 3.422 2.342; H -0.315 0.797 -2.548; H 1.141 1.376 2.137; H 1.854 -0.911 -1.745", "forms_compared_with_outer_waters": {"about": "Each is from its own search, and as DFT left it. Their free energies are by ωB97M-V and the learned potential's vibrations, and are unsure by about 10 kJ/mol. ", "forms": [{"form": "[Fe(C₂H₆O₇P₂)(H₂O)₅]⁺", "spin": "sextet", "shape": "octahedral", "donors": {"phosphoryl O of C₂H₆O₇P₂": 1, "H₂O": 5}, "the_ligands'_movable_protons_are_on": {"phosphoryl O": 2, "alcohol O": 1}, "free_energy_kJ_per_mol": 0}, {"form": "[Fe(C₂H₆O₇P₂)(H₂O)₄]⁺", "spin": "sextet", "shape": "octahedral", "donors": {"phosphoryl O of C₂H₆O₇P₂": 2, "H₂O": 4}, "the_ligands'_movable_protons_are_on": {"phosphoryl O": 2, "alcohol O": 1}, "free_energy_kJ_per_mol": 16}]}, "its_clusters_with_outer_waters": [{"its_form_in_this_cluster": {"form": "[Fe(C₂H₆O₇P₂)(H₂O)₅]⁺", "spin": "sextet", "shape": "octahedral", "donors": {"phosphoryl O of C₂H₆O₇P₂": 1, "H₂O": 5}, "the_ligands'_movable_protons_are_on": {"phosphoryl O": 2, "alcohol O": 1}}, "hydrogen_bonds_given_to_the_outer_waters": 9, "hydrogen_bonds_taken_from_them": 6, "ωB97M-V_charge_on_them_e": 0.46, "B3LYP-D4_bonds_to_the_centre_Å": {"phosphoryl O of C₂H₆O₇P₂": [1.887], "H₂O": [2.017, 2.07, 2.078, 2.09, 2.097]}, "ωB97M-V_chemical_potential_less_that_with_no_outer_waters_kJ_per_mol": -66.5}], "the_first_cluster's_B3LYP-D4_atoms_Å": "Fe 0.000 0.000 0.000; O -1.045 1.206 1.006; P -2.145 1.607 1.998; O -3.149 2.547 1.408; O -2.894 0.303 2.518; C -1.239 2.281 3.457; C -2.232 2.622 4.570; O -0.570 3.482 3.093; P -0.007 0.986 4.017; O -0.626 -0.380 3.798; O 0.180 1.194 5.578; O 1.306 1.243 3.307; H -1.698 3.118 5.393; H -2.720 1.720 4.963; H -3.005 3.306 4.190; O -0.265 -1.528 1.384; O 0.439 1.547 -1.303; O 0.999 -1.280 -1.317; O -1.717 -0.568 -1.063; O 1.748 0.323 0.953; H -2.452 0.113 -1.071; H 2.519 0.795 0.533; H 1.355 -2.082 -0.855; H -0.353 -1.163 2.310; H -1.560 -0.831 -1.985; H 1.203 1.370 -1.907; H 0.715 2.014 5.839; H -1.088 -2.077 1.189; H -2.261 -0.241 3.057; H -0.036 3.376 2.271; H -0.317 1.964 -1.812; H 1.612 0.701 1.882; H 1.750 -0.816 -1.760; O 1.480 -3.380 0.287; H 2.332 -3.656 0.657; H 1.042 -2.831 0.972; O 3.342 3.948 1.198; H 2.389 4.041 0.970; H 3.333 3.712 2.153; O -1.644 2.753 -2.388; H -2.439 2.244 -2.098; H -1.739 2.896 -3.342; O 0.660 3.744 0.613; H -0.182 4.177 0.328; H 0.707 2.952 0.043; O 3.837 1.626 -0.077; H 3.725 2.516 0.364; H 4.682 1.274 0.244; O -0.731 -4.935 -0.397; H 0.128 -4.492 -0.215; H -0.755 -5.056 -1.358; O -1.858 4.538 -0.186; H -2.355 3.920 0.394; H -1.814 4.066 -1.043; O -2.333 -2.915 0.565; H -2.448 -2.274 -0.161; H -1.847 -3.675 0.160; O -3.571 1.346 -1.076; H -3.589 1.818 -0.209; H -4.491 1.143 -1.304; O 1.562 3.346 6.169; H 2.214 3.383 5.427; H 2.093 3.262 6.976; O 2.709 0.592 -2.351; H 3.169 0.712 -3.195; H 3.274 1.002 -1.654; O 3.115 3.113 3.881; H 2.476 2.381 3.663; H 3.941 2.665 4.123"}, {"species": "[Fe(C₂H₆O₇P₂)(H₂O)₄]", "spin": "quintet", "spins_tried": ["quintet"], "ωB97M-V_⟨S²⟩": 6.005, "coordination_number": 6, "shape": "octahedral", "opposite_each_other": ["H₂O and H₂O", "H₂O and phosphoryl O of C₂H₆O₇P₂", "H₂O and phosphoryl O of C₂H₆O₇P₂"], "bonds_to_the_centre": [{"donor": "phosphoryl O of C₂H₆O₇P₂", "B3LYP-D4_lengths_Å": [2.065, 2.177], "ωB97M-V_bond_orders": [0.22, 0.16]}, {"donor": "H₂O", "B3LYP-D4_lengths_Å": [2.157, 2.16, 2.192, 2.231], "ωB97M-V_bond_orders": [0.16, 0.15, 0.15, 0.14]}], "ωB97M-V_charges_e": {"Fe": 1.42, "C₂H₆O₇P₂": -1.61, "H₂O, on average": 0.05}, "ωB97M-V_spin_on_the_centre": 3.79, "the_ligands'_movable_protons_are_on": {"phosphoryl O": 2, "alcohol O": 1}, "most_positive_proton": {"on": "O", "ωB97M-V_charge_e": 0.436, "B3LYP-D4_bond_length_Å": 0.971}, "ωB97M-V_levels_eV": {"highest filled": -8.407, "lowest empty": 0.544}, "ωB97M-V_dipole_D": 16.71, "ωB97M-V_SMD_solvation_energy_kJ_per_mol": -220.2, "B3LYP-D4_zero_point_energy_kJ_per_mol": 539.1, "symmetry_number": 2, "searched": {"relaxations by the learned potential": 924, "constitutions ranked by DFT": 91, "forms that DFT began to relax": 12}, "other_forms": [{"form": "[Fe(C₂H₆O₇P₂)(H₂O)₃]", "spin": "quintet", "shape": "octahedral", "donors": {"phosphoryl O of C₂H₆O₇P₂": 2, "alcohol OH of C₂H₆O₇P₂": 1, "H₂O": 3}, "the_ligands'_movable_protons_are_on": {"phosphoryl O": 2, "alcohol O, bound to the centre": 1}, "free_energy_above_it_with_no_outer_waters_kJ_per_mol": {"ωB97M-V": 4.9, "PBE0-D3(BJ)": 5.3, "r²SCAN-D4": 8.6, "LC-ωPBE-D3(BJ)": 0.1}}, {"form": "[Fe(C₂H₆O₇P₂)(H₂O)₅]", "spin": "quintet", "shape": "octahedral", "donors": {"phosphoryl O of C₂H₆O₇P₂": 1, "H₂O": 5}, "the_ligands'_movable_protons_are_on": {"phosphoryl O": 2, "alcohol O": 1}, "free_energy_above_it_with_no_outer_waters_kJ_per_mol": {"ωB97M-V": 21.4, "PBE0-D3(BJ)": 17.6, "r²SCAN-D4": 16.8, "LC-ωPBE-D3(BJ)": 22.4}}], "B3LYP-D4_harmonic_wavenumbers_cm⁻¹": "39 44 60 67 89 100 105 108 122 137 142 149 154 168 187 198 203 217 230 246 251 263 272 280 284 296 302 320 322 326 337 341 357 377 386 416 448 450 475 493 500 518 523 527 532 538 625 786 830 831 853 870 926 982 985 1023 1056 1079 1115 1133 1162 1168 1327 1385 1435 1448 1573 1575 1576 1591 3044 3130 3147 3317 3319 3677 3735 3746 3748 3758 3807 3812 3825 3836", "B3LYP-D4_atoms_Å": "Fe 0.000 0.000 0.000; O 1.537 -1.273 -0.869; P 2.208 -2.292 0.027; O 3.087 -3.295 -0.866; O 1.325 -3.147 0.893; C 3.379 -1.405 1.172; C 4.816 -1.376 0.655; O 3.363 -2.075 2.442; P 2.756 0.322 1.447; O 1.242 0.260 1.629; O 3.428 0.745 2.844; O 3.250 1.286 0.410; H 4.866 -0.918 -0.342; H 5.454 -0.794 1.337; H 5.210 -2.400 0.595; O -1.148 -0.363 -1.790; O -0.942 -1.702 1.010; O 0.960 1.778 -0.947; O -1.566 1.282 0.756; H 1.050 1.685 -1.907; H -2.410 0.880 1.017; H -0.235 -2.398 1.024; H -1.538 0.416 -2.219; H 2.517 -2.552 2.518; H 3.250 0.117 3.567; H -0.673 -0.838 -2.491; H -1.704 -2.095 0.558; H 3.594 -2.872 -1.581; H -1.795 2.082 0.258; H 1.884 1.734 -0.587", "forms_compared_with_outer_waters": {"about": "Each is from its own search, and as DFT left it. Their free energies are by ωB97M-V and the learned potential's vibrations, and are unsure by about 10 kJ/mol. ", "forms": [{"form": "[Fe(C₂H₆O₇P₂)(H₂O)₄]", "spin": "quintet", "shape": "octahedral", "donors": {"phosphoryl O of C₂H₆O₇P₂": 2, "H₂O": 4}, "the_ligands'_movable_protons_are_on": {"phosphoryl O": 2, "alcohol O": 1}, "free_energy_kJ_per_mol": 0}, {"form": "[Fe(C₂H₆O₇P₂)(H₂O)₅]", "spin": "quintet", "shape": "octahedral", "donors": {"phosphoryl O of C₂H₆O₇P₂": 1, "H₂O": 5}, "the_ligands'_movable_protons_are_on": {"phosphoryl O": 2, "alcohol O": 1}, "free_energy_kJ_per_mol": 33}]}, "its_clusters_with_outer_waters": [{"hydrogen_bonds_given_to_the_outer_waters": 5, "hydrogen_bonds_taken_from_them": 6, "ωB97M-V_charge_on_them_e": 0.13, "B3LYP-D4_bonds_to_the_centre_Å": {"phosphoryl O of C₂H₆O₇P₂": [2.069, 2.195], "H₂O": [2.131, 2.18, 2.197, 2.274]}, "ωB97M-V_chemical_potential_less_that_with_no_outer_waters_kJ_per_mol": -37.9}], "the_first_cluster's_B3LYP-D4_atoms_Å": "Fe 0.000 0.000 0.000; O 1.620 -1.257 -0.784; P 2.518 -2.007 0.207; O 3.368 -3.086 -0.572; O 1.801 -2.692 1.341; C 3.721 -0.785 0.907; C 4.872 -0.517 -0.061; O 4.299 -1.341 2.092; P 2.825 0.814 1.298; O 1.338 0.490 1.500; O 3.445 1.331 2.648; O 3.070 1.848 0.229; H 4.499 -0.212 -1.045; H 5.524 0.278 0.329; H 5.466 -1.434 -0.180; O -1.300 -0.225 -1.674; O -0.790 -1.796 0.989; O 0.770 1.807 -1.146; O -1.562 1.204 0.927; H 0.973 1.546 -2.058; H -2.432 0.785 1.013; H 0.042 -2.258 1.243; H -1.968 0.477 -1.705; H 3.602 -1.676 2.677; H 3.290 0.766 3.498; H -0.848 -0.215 -2.561; H -1.204 -2.399 0.319; H 3.674 -2.837 -1.519; H -1.701 2.046 0.423; H 1.651 1.976 -0.719; O 1.320 -2.009 3.984; H 1.485 -2.256 3.046; H 0.620 -1.325 3.934; O -0.184 0.370 3.735; H -1.091 0.521 3.430; H 0.380 0.505 2.934; O -1.734 -3.493 -0.936; H -1.062 -3.297 -1.634; H -2.580 -3.209 -1.312; O 0.332 -2.862 -2.654; H 0.830 -2.349 -1.973; H 0.079 -2.172 -3.300; O 2.600 -0.152 -3.067; H 2.283 -0.464 -2.185; H 3.110 0.673 -2.881; O 4.071 -2.519 -2.988; H 3.495 -3.154 -3.480; H 3.654 -1.638 -3.138; O 2.222 -4.216 -4.116; H 2.313 -5.125 -3.790; H 1.498 -3.817 -3.573; O -1.386 3.431 -0.597; H -0.576 2.988 -0.941; H -1.981 3.504 -1.359; O 4.056 2.073 -2.312; H 3.699 2.918 -2.624; H 3.784 2.016 -1.365; O 3.061 -0.005 4.799; H 2.427 0.565 5.296; H 2.520 -0.791 4.537; O 0.064 -0.382 -3.973; H 1.014 -0.160 -3.794; H -0.182 0.058 -4.800; O 1.027 1.523 5.892; H 0.482 1.221 5.125; H 1.155 2.474 5.754"}], "run_times": ["a search by a learned potential (OrbMol-v2, with a cheap continuum), with single points by B3LYP-D4 in C-PCM water in PySCF, 2 runs (33 atoms): 1,242 to 3,000 s each on 16 vCPUs (AMD EPYC).", "relaxation of the likeliest forms by B3LYP-D4 in C-PCM water, in PySCF, 6 runs (27 to 33 atoms): 499 to 3,186 s each on 16 vCPUs (AMD EPYC, Intel Xeon).", "a search by a learned potential (OrbMol-v2, with a cheap continuum), with single points and forces by B3LYP-D4 in C-PCM water in PySCF, 4 runs (33 to 36 atoms): 1,876 to 2,346 s each on 16 vCPUs (AMD EPYC, Intel Xeon).", "a search by a learned potential (OrbMol-v2, with a cheap continuum and a closed-shell stand-in for the centre), with single points and forces by B3LYP-D4 in C-PCM water in PySCF (33 atoms): 2,370 s on 16 vCPUs (AMD EPYC).", "a search by a learned potential (OrbMol-v2, with a cheap continuum), with single points by B3LYP-D4 in C-PCM water in PySCF (3 atoms): 18 s on 8 vCPUs (AMD EPYC).", "relaxation of the likeliest forms by B3LYP-D4 in C-PCM water, in PySCF (3 atoms): 17 s on 4 vCPUs (AMD EPYC).", "vibrations by B3LYP-D4 in C-PCM water, in PySCF, 2 runs (2 to 3 atoms): 5 to 7 s each on 4 vCPUs (AMD EPYC).", "def2-TZVPD single points in PySCF, in four functionals in SMD water, and in ωB97M-V also in C-PCM and a vacuum, 2 runs (2 to 3 atoms): 5 to 11 s each on 4 vCPUs (AMD EPYC).", "def2-TZVPD single points in PySCF, in four functionals in SMD water, and in ωB97M-V also in C-PCM and a vacuum, 14 runs (27 to 33 atoms): 1,092 to 3,066 s each on 8 vCPUs (AMD EPYC, Intel Xeon).", "vibrations by B3LYP-D4 in C-PCM water, in PySCF, 7 runs (27 to 33 atoms): 1,023 to 1,927 s each on 32 vCPUs (AMD EPYC, Intel Xeon).", "a search of outer waters by a learned potential (OrbMol-v2, with a cheap continuum), 4 runs (66 to 69 atoms): 977 to 1,952 s each on 32 vCPUs (AMD EPYC, Intel Xeon).", "relaxation with outer waters by B3LYP-D4 in C-PCM water, in PySCF, 4 runs (66 to 69 atoms): 1,531 to 4,051 s each on 32 vCPUs (AMD EPYC, Intel Xeon).", "def2-TZVPD single points in PySCF, in three functionals in SMD water, 4 runs (66 to 69 atoms): 1,511 to 2,170 s each on 60 vCPUs (Intel Xeon).", "vibrations with outer waters by B3LYP-D4 in C-PCM water, in PySCF, 15 runs (66 to 69 atoms): 2,925 to 4,742 s each on 32 vCPUs (AMD EPYC, Intel Xeon).", "relaxation by B3LYP-D4 in C-PCM water, in PySCF (2 atoms): 17 s on 4 vCPUs (AMD EPYC)."]}